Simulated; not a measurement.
{"formula": "SrNiPd2Ga4", "space_group": "R-3m", "property": "electric field gradients and quadrupole couplings", "method": {"name": "r²SCAN", "program": "dft", "known_error": "In our tests on 74 crystals, 83 quadrupole couplings of various elements lay typically 10% from the measured ones, and within 25% four times in five, though small ones can be far off."}, "notes": ["The gradients are for atoms at rest. Vzz is the tensor's principal value of largest size. A coupling is the size of eQVzz/h, for the isotope's tabulated quadrupole moment Q (Stone, IAEA, INDC(NDS)-0833, 2021). A site's number counts its element's sites in the structure's order."], "caution": "Some of these results are doubtful; see the notes after them.", "values": {"sites": {"Sr": {"Vzz_1e21_V_per_m2": 0.53, "asymmetry": 0.0, "isotope": "87Sr", "quadrupole_coupling_size_MHz": 3.91, "highest_NQR_line_MHz": 0.652}, "Ni": {"Vzz_1e21_V_per_m2": null}, "Pd": {"Vzz_1e21_V_per_m2": null}, "Ga1": {"Vzz_1e21_V_per_m2": 4.45, "asymmetry": 0.0, "Vzz_axis": "along c (towards a neighbouring Pd)", "isotope": "69Ga", "quadrupole_coupling_size_MHz": 18.4, "highest_NQR_line_MHz": 9.2}, "Ga2": {"Vzz_1e21_V_per_m2": -2.28, "asymmetry": 0.0, "Vzz_axis": "along c (towards a neighbouring Ni)", "isotope": "69Ga", "quadrupole_coupling_size_MHz": 9.43, "highest_NQR_line_MHz": 4.72}}}, "structure": {"cell": {"a": 4.219, "c": 27.864}, "sites": [["Sr", "3a", 0, 0, 0], ["Ni", "3b", 0, 0, 0.5], ["Pd", "6c", 0, 0, 0.2304], ["Ga", "6c", 0, 0, 0.1369], ["Ga", "6c", 0, 0, 0.4096]], "relaxed_in": "r²SCAN", "starting_structure": "a calculated one from the Alexandria database"}, "ground_state": {"method": "r²SCAN", "program": "dft", "energy_above_hull_meV_per_atom": 90, "magnetic_order": "none"}, "notes_on_the_results": {"notes": ["In 10²¹ V/m², Vzz comes out as +0.09 (asymmetry 0.00) at Ni and −0.13 (asymmetry 0.00) at Pd. That isn't given as a value, since it changes much with the k-points.", "By Löwdin's projections, Ga1's p orbital along the axis of Vzz holds 0.67 electrons, and the two across it 0.79 each on average; Ga2's p orbital along the axis of Vzz holds 0.82 electrons, and the two across it 0.70 each on average. These counts move charge from anions to cations, so they compare only between sites with like neighbours, and to about 0.03 electron. In our tests an imbalance of under 0.2 electron followed the gradient poorly.", "At Sr, a coarser mesh of k-points may change the gradient by up to a quarter, or by 0.04 × 10²¹ V/m² where it is small."]}, "run_times": {"this_property": ["r²SCAN single point with electric field gradients (8 atoms, 3,267 k-points): 19 s on 16 vCPUs (AMD EPYC).", "r²SCAN single point with electric field gradients (8 atoms, 1,350 k-points): 31 s on 4 vCPUs (AMD EPYC).", "r²SCAN single point (8 atoms, 722 k-points): 18 s on 4 vCPUs (AMD EPYC).", "Together these used 8.3 vCPU-minutes."]}}